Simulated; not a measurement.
{"formula": "CuBSe2", "space_group": "I-42d", "property": "phonon-limited carrier mobility", "of": {"carriers": "electrons"}, "method": {"name": "Iterated Boltzmann equation with all phonons and electron–phonon matrix elements in PBEsol at the structure given, dipoles and quadrupoles included, on bands that our own script fitted to HSE06's, with spin–orbit coupling in the bands but not in the permittivities", "program": "ABINIT 10.8.3, and our DFT code for HSE06's bands", "known_error": "It leaves out defects, dopants and two-phonon scattering, and in our tests on ten mobilities it gave 0.7 to 3.2 times the measured value, and typically 1.7 times."}, "notes": ["The conductivity mass is the harmonic mean over three axes.", "Values without an axis are means over directions.", "The acoustic phonons' share is that of the resistivity's mean over directions, on the coarser mesh of wavevectors.", "The remaining notes are on the crystal's structure and ground state.", "r²SCAN puts Cu's and Ag's filled d levels too high, so such a compound's gap is typically 0.6 to 1.1 eV too narrow, and can close."], "caution": "Some of these results are doubtful; see the notes after them.", "structure": {"cell": {"a": 5.287, "c": 9.67}, "sites": [["Cu", "4a", 0, 0, 0], ["B", "4b", 0, 0, 0.5], ["Se", "8d", 0.2964, 0.25, 0.125]], "relaxed_in": "r²SCAN", "starting_structure": "a calculated one from the Materials Project"}, "values": {"drift_mobility_300K_cm2_per_V_s": 750, "drift_mobility_by_axis_300K_cm2_per_V_s": {"a": 860, "c": 530}, "weighted_mobility_300K_cm2_per_V_s": 200, "diffusion_coefficient_300K_cm2_per_s": 19, "momentum_relaxation_time_300K_fs": 180, "acoustic_branches_share_of_resistance_to_nearest_5_percent": 25, "conductivity_mass_300K_in_electron_masses": 0.41, "conductivity_mass_by_axis_300K_in_electron_masses": {"a": 0.35, "c": 0.63}, "density_of_states_mass_of_all_valleys_300K_in_electron_masses": 0.42, "effective_density_of_states_300K_1e19_per_cm3": 0.67, "modelled_seebeck_coefficient_at_1e18_per_cm3_300K_microvolt_per_K": -340, "modelled_highest_power_factor_300K_microwatt_per_cm_K2": 25, "electronic_permittivity": 8.4, "static_permittivity": 9.3, "highest_phonon_energy_meV": 76}, "ground_state": {"method": "r²SCAN", "program": "our DFT code", "energy_above_hull_meV_per_atom": 42, "magnetic_order": "none"}, "notes_on_the_results": {"notes": ["The electrons lie in one valley at Γ. The band's next minimum is 0.22 eV further from the gap, in four valleys near k = (0.23, 0, 1) in the cell's reciprocal vectors. The valleys' places and number are PBEsol's.", "The permittivities are PBEsol's, with its gap widened by 1.02 eV, as much as HSE06 widens it between PBEsol's edges. 1/ε∞ − 1/ε₀, together with the polar phonons' energy, sets how strongly those of long wavelength scatter. At shorter wavelengths the scattering keeps more of PBEsol's own screening.", "The Seebeck coefficient and the power factor are from a model with these carriers alone, in which the conductivity is a power of the energy, fitted to the Boltzmann equation's solution. The power factor is the highest within the doping that the model covers, at about 9 × 10¹⁸ per cm³. The model leaves out scattering by dopants, screening by their carriers, and phonon drag. In our tests on 19 samples of seven crystals, within the doping that it covers, it gave 0.3 to 1.4 times the measured Seebeck coefficients, and typically 0.8 times. It gave 1.2 to 6 times four measured power factors. With a third as many wavevectors the power factor is 10% higher.", "With PBEsol's own bands (conductivity mass 0.45 mₑ) and electronic permittivity (10.0), the mobility would be about the same. With a third as many wavevectors for the carriers, the mobility is 17% higher, so a finer mesh would probably lower it further. That is for the mean. The coarser mesh gives 1,000 in the basal plane and 590 along c."]}, "run_times": {"this_property": ["ABINIT, PBEsol search for band valleys with its ground state (8 atoms, bands with spin–orbit coupling): 53 min on 32 vCPUs (Intel Xeon).", "ABINIT, PBEsol DFPT electron–phonon coupling with its ground state and iterative Boltzmann mobilities (8 atoms, 3×3×3 q-mesh, k-meshes up to 48×48×48 near the band edge, bands with spin–orbit coupling): 2.5 h on 60 vCPUs (AMD EPYC)."]}}